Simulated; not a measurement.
{"formula": "C13H16N4OS", "space_group": "P-1", "property": "orbital make-up of the electronic states", "method": {"name": "r²SCAN+rVV10, with Löwdin's projections of the states", "program": "our DFT code", "known_error": "In our tests on 61 crystals, our DFT code and VASP agreed within 0.05 eV on a centre and 1 point on a share nine times in ten, but another choice of orbitals often changes a share by 10 to 60% of itself, and typically moves a centre by 0.1 eV, or by 0.3 for an early metal's d and 0.7 for a metal's p."}, "notes": ["Our DFT code projects the states on free atoms' orbitals, made orthogonal by Löwdin's method, and our own script averages over energy, so counts and shares are approximate.", "A shell's centre is the mean energy of the middle 80% of its filled states, over all its element's atoms, and its marks are the means around their 10% and 90% points. Its count includes its share of the bonds, so a formally empty shell has one too.", "What a shell has below the lowest energy that is counted, as in the 2s bands of N, O and F, is left out, so its count can be short.", "Energies are from the valence-band top, and states are counted down to −12 eV. A shell may have gaps between its marks, so its centre is a mean and needn't be a level. Weight in a distant band can pull a mark far out, and the centre too.", "The shares of the highest filled and the lowest empty state are means over any states that are degenerate with them. Those within 0.3 eV can differ, since a flatter band nearby can outweigh that state.", "The rest of the states lies in shells that aren't named, such as most elements' outer s, or in no orbital, as between the atoms.", "The remaining notes are on the crystal's structure and ground state.", "In a crystal of molecules, the gap in r²SCAN+rVV10 was typically 35 to 45% narrower than by G₀W₀ in our tests."], "structure": {"cell": {"a": 5.072, "b": 9.552, "c": 13.758, "alpha": 89.93, "beta": 102.91, "gamma": 95.16}, "sites": [["C", "2i", 0.0182, 0.1641, 0.3839], ["C", "2i", 0.0459, 0.7628, 0.9362], ["C", "2i", 0.1064, 0.2483, 0.88], ["C", "2i", 0.1045, 0.8491, 0.1069], ["C", "2i", 0.12, 0.7769, 0.8402], ["C", "2i", 0.1684, 0.3352, 0.0488], ["C", "2i", 0.1516, 0.6262, 0.6252], ["C", "2i", 0.1783, 0.8531, 0.0164], ["C", "2i", 0.2411, 0.3398, 0.9565], ["C", "2i", 0.2236, 0.4878, 0.6658], ["C", "2i", 0.3539, 0.8778, 0.8301], ["C", "2i", 0.4328, 0.4251, 0.6191], ["C", "2i", 0.5118, 0.2874, 0.6674], ["H", "2i", 0.0374, 0.4159, 0.6535], ["H", "2i", 0.0974, 0.8736, 0.4794], ["H", "2i", 0.1664, 0.2517, 0.8091], ["H", "2i", 0.2057, 0.9211, 0.1673], ["H", "2i", 0.2369, 0.4005, 0.1823], ["H", "2i", 0.2961, 0.9855, 0.8298], ["H", "2i", 0.2969, 0.4995, 0.7467], ["H", "2i", 0.339, 0.9296, 0.0058], ["H", "2i", 0.3373, 0.2083, 0.6573], ["H", "2i", 0.3535, 0.4096, 0.539], ["H", "2i", 0.4064, 0.4141, 0.9464], ["H", "2i", 0.3357, 0.7559, 0.3654], ["H", "2i", 0.4213, 0.8605, 0.7618], ["H", "2i", 0.3881, 0.4991, 0.3728], ["H", "2i", 0.4041, 0.6975, 0.2525], ["H", "2i", 0.5241, 0.8683, 0.8934], ["O", "2i", 0.3105, 0.4228, 0.1216], ["N", "2i", 0.0272, 0.302, 0.2333], ["N", "2i", 0.0337, 0.7198, 0.6745], ["N", "2i", 0.0781, 0.8053, 0.5361], ["N", "2i", 0.1845, 0.6785, 0.5407], ["S", "2i", 0.1707, 0.0239, 0.3595]], "relaxed_in": "r²SCAN+rVV10", "starting_structure": "a measured one from the Crystallography Open Database"}, "values": {"filled_shells": {"C 2p": {"electrons_per_atom": 2.7, "centre_eV": -5.24, "lower_mark_eV": -9.3, "upper_mark_eV": -2.0}, "H 1s": {"electrons_per_atom": 0.6, "centre_eV": -5.69, "lower_mark_eV": -9.9, "upper_mark_eV": -3.0}, "O 2p": {"electrons_per_atom": 4.6, "centre_eV": -5.27, "lower_mark_eV": -9.7, "upper_mark_eV": -1.5}, "N 2p": {"electrons_per_atom": 3.1, "centre_eV": -5.35, "lower_mark_eV": -10.0, "upper_mark_eV": -1.4}, "S 3p": {"electrons_per_atom": 4.4, "centre_eV": -1.4, "lower_mark_eV": -5.1, "upper_mark_eV": 0.0}}, "shares_within_0.3_eV_of_the_valence_band_top_percent": {"S 3p": 61, "N 2p": 28, "C 2p": 7, "H 1s": 1, "the rest": 2}, "shares_within_0.3_eV_of_the_conduction_band_bottom_percent": {"C 2p": 69, "N 2p": 20, "H 1s": 4, "O 2p": 3, "the rest": 4}, "shares_of_the_highest_filled_state_percent": {"S 3p": 64, "N 2p": 26, "C 2p": 7, "H 1s": 1, "the rest": 2}, "shares_of_the_lowest_empty_state_percent": {"C 2p": 68, "N 2p": 19, "O 2p": 4, "H 1s": 4, "the rest": 4}}, "ground_state": {"method": "r²SCAN+rVV10", "program": "our DFT code", "energy_above_hull_meV_per_atom": 213, "magnetic_order": "none"}, "notes_on_the_results": {"notes": ["The remaining notes are on the crystal's structure and ground state.", "Its volume ends 8% smaller than in the measured structure from which it began. The calculation leaves out thermal and zero-point expansion."]}, "run_times": {"this_property": ["Our DFT code, r²SCAN+rVV10 single point with density of states (70 atoms, 45 k-points, 330-point k-mesh for the density of states): 2.4 min on 16 vCPUs (AMD EPYC)."]}}